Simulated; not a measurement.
{"formula": "Sb4Te3", "space_group": "R-3m", "property": "dilute substitutional solute", "of": {"solute": "Ru"}, "method": {"name": "r²SCAN+rVV10 supercell, relaxed in a fixed cell and corrected for its strain", "program": "dft", "known_error": "In pure non-magnetic metals, plain r²SCAN missed 22 measured heats of solution by 0.13 eV on average and up to 0.5, 32 changes of volume by 0.6 Å³ and up to 3.8, with transition metals' the worst, and 18 bindings with a vacancy by 0.07 eV and up to 0.2, and all three heats at saturation were 0.3 to 0.7 eV too high; no compound was checked."}, "notes": ["One atom of Ru took the place of one of Sb or Te in a supercell of 98 atoms that repeats every 11.4 Å, and the atoms were relaxed in the fixed cell. Each of seven unlike sites was calculated.", "An element's sites are numbered in the order in which the structure lists them.", "The values leave out spin–orbit coupling."], "caution": "Some of these results are doubtful; see the notes after them.", "structure": {"cell": {"a": 4.302, "c": 84.315}, "sites": [["Sb", "6c", 0, 0, 0.0319], ["Sb", "6c", 0, 0, 0.2507], ["Sb", "6c", 0, 0, 0.3195], ["Sb", "6c", 0, 0, 0.4626], ["Te", "6c", 0, 0, 0.1058], ["Te", "6c", 0, 0, 0.1841], ["Te", "6c", 0, 0, 0.3958]], "relaxed_in": "r²SCAN+rVV10", "starting_structure": "a measured one from the Crystallography Open Database"}, "values": {"replaces": "Sb", "site": ["Sb", "6c", 0, 0, 0.2507], "heat_of_solution_from_its_element_eV": 0.2, "chemical_potential_of_the_replaced_atom_for_that_heat_from_its_element_eV": 0.0, "heat_of_solution_at_saturation_eV": 1.21, "change_of_volume_Å3_per_solute_atom": -21.0}, "ground_state": {"method": "r²SCAN+rVV10", "program": "dft", "energy_above_hull_meV_per_atom": 2, "magnetic_order": "none"}, "notes_on_the_results": {"notes": ["Its heat of solution on Sb2 is 0.20 eV, counted from hcp Ru (space group P6_3/mmc). That is for the growth of the host that favours the solute most, with a chemical potential, counted from the element at 0 K, of 0.00 eV for Sb, in equilibrium with elemental Sb. The heat would be 0.26 eV on Sb4, 1.09 eV on Te3, 1.11 eV on Te2, 1.24 eV on Sb1, 1.40 eV on Sb3 and 1.59 eV on Te1, in the growth that favours each. At saturation the heat on Sb2 is 1.21 eV, with chemical potentials, counted from the elements at 0 K, of −1.01 eV for Ru and 0.00 eV for Sb, in equilibrium with elemental Sb, solid Sb₈Te₉ and solid RuSb₂Te from our own calculations. That heat depends on how stable solid RuSb₂Te really is, for which only a predicted structure was used. The higher the heat at saturation, the less dissolves.", "With the Ru on Sb2, relaxing moves the nearest atoms: 6 Te by 0.37 Å inwards on average. The Ru ends 0.13 Å off the site, and as nearest neighbours has 6 Te at 2.68 to 2.75 Å. By the cell's stress and the host's bulk modulus, each atom of Ru would shrink the crystal by 21.0 Å³, or 65% of a mean atom's volume. For the fixed cell's strain, 0.02 eV has been taken off its energy there. For a large misfit, larger cells changed the heats by up to 0.2 eV in our three tests, and may change them by more. The Ru has next to no moment.", "On Sb4 the Ru would change the volume by −23.0 Å³, and has 6 Te at 2.68 to 2.75 Å. On Te3 it would change the volume by −31.9 Å³, ends 0.51 Å off the site, and has 6 Sb at 2.59 to 2.91 Å. On Te2 it would change the volume by −29.8 Å³, ends 0.72 Å off the site, and has 3 Sb at 2.62 Å and 3 Te at 2.86 Å. On Sb1 it would change the volume by −27.4 Å³, and has 3 Sb at 2.65 Å and 3 Te at 2.84 Å.", "With the Ru on Te1, a check fails. It seems to shift the Fermi level of so small a supercell, which can make its energy far too high. That bears only on a much dearer site's figure.", "No site between the atoms was calculated. Each cell was relaxed again after the Ru had been pushed 0.3 Å off its place, so that no symmetry could hold it. That gained no more than 0.02 eV. A lower form may still have been missed. Zero-point motion and the entropy of vibrations are left out.", "Only the neutral solute was calculated. The host's bands only touch or overlap slightly, so the real crystal may have a gap, and a charged solute may then cost less.", "The remaining notes are on the crystal's structure and ground state.", "The ground state's bands, in r²SCAN+rVV10, touch or overlap only slightly, and that functional can close a real gap."]}, "run_times": {"this_property": ["Choice of a supercell: 2 s on 16 vCPUs (AMD EPYC).", "r²SCAN+rVV10 single point (14 atoms, 168 k-points): 2.4 min on 4 vCPUs (Intel Xeon 6975P-C).", "r²SCAN+rVV10 single point, 16 runs: from 25 s (14 atoms, 168 k-points) to 5.2 min (98 atoms, 24 k-points) on 16 vCPUs (AMD EPYC), summing to 49 min.", "r²SCAN+rVV10 relaxation in a fixed cell, 21 runs (98 atoms, 4 k-points): from 1.9 min (7 steps) to 4.0 min (11 steps) on 16 vCPUs (AMD EPYC), summing to 51 min.", "Together these used 27 vCPU-hours.", "Its runs, timed or not, include those on the perfect crystal, but not any shared ones behind its elements' energies and its competing phases."]}}